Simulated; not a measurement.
{"formula": "SrO", "space_group": "Fm-3m", "property": "the electronic and static permittivities, Born charges and optical vibrations at Γ", "method": {"name": "the dielectric response, starting from the crystal as relaxed in r²SCAN", "program": "our DFT code", "run_in": "r²SCAN", "as_run": ["Our DFT code calculated the response to a field and the vibrations at Γ by perturbation theory in r²SCAN, for the relaxed crystal."], "by_quantity": ["birefringence: r²SCAN, of the electrons alone, at long wavelengths; in size", "refractive index: r²SCAN, of the electrons alone, at long wavelengths"], "in_general": "Perturbation theory gives the electronic permittivity and, except in most magnets, the Born charges. Where it can't take the ground state's functional, another stands in. Harmonic vibrations give the ions' part. Against measurements, r²SCAN's electronic permittivity was typically 5% off (HSE06's 2%), at worst 31% high or 66% low, and the top frequency 3%. Across 120 crystals, r²SCAN's static permittivity was typically 4% off below 20, and 21% above. Our DFT code gives the electrons' response and force constants. A repeat uses VASP. Our own scripts take slopes where runs give only forces or Berry phases, impose symmetry and sum rules, find the modes, and apply Gonze and Lee's formulas."}, "notes": ["Our DFT code calculated the response to a field and the vibrations at Γ by perturbation theory in r²SCAN, for the relaxed crystal."], "structure": {"cell": {"a": 5.16}, "sites": [["Sr", "4a", 0, 0, 0], ["O", "4b", 0.5, 0.5, 0.5]], "relaxed_in": "r²SCAN", "starting_structure": "a measured one from the Crystallography Open Database"}, "values": {"electronic_permittivity": 3.52, "static_permittivity": 17.0, "refractive_index": 1.875, "birefringence": 0, "lowest_optical_vibration_at_Γ_in_cm⁻¹": 214, "highest_vibration_at_Γ_without_the_longitudinal_shift_in_cm⁻¹": 214, "highest_vibration_at_Γ_with_the_longitudinal_shift_in_cm⁻¹": 470}, "notes_on_the_results": {"notes": ["Electronic permittivity ε∞, with the ions held: 3.52. Well below the gap and above the vibrations, the mean gives a refractive index of 1.875.", "Born charges in e, as means over directions: Sr +2.41, O −2.41.", "Static permittivity, with the ions free and the cell held: 17.0. The ions' part comes from the vibration at 214 cm⁻¹, whose kinetic energy is 85% O and 15% Sr.", "Optical vibrations at Γ, without the longitudinal shift, in cm⁻¹: 214* (×3). Those marked * are infrared-active. With the field that a long polar wave brings, the highest frequency in any direction is 470 cm⁻¹."]}, "run_times": {"this_calculation": ["Our DFT code, r²SCAN DFPT Γ-point phonons, permittivity and Born charges with their ground state (2 atoms, 7×7×7 k-mesh, 8×8×8 k-mesh for the field's response in a reduced basis): 12 s on 4 vCPUs (Intel Xeon)."]}}